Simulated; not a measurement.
{"material": "amorphous Ge₂₀Si₁₂As₅Se₆₃", "family": "infrared chalcogenide glasses", "design": {"base": "Se", "second": "Ge", "second_percent": 20, "third": "As", "third_percent": 5, "fourth": "Si", "fourth_percent": 12}, "nominal_atomic_percent": {"As": 5.0, "Ge": 20.0, "Se": 63.0, "Si": 12.0}, "method": "One cell of this glass, which learned potentials quenched from the melt and DFT then relaxed. One cell's values scatter about the glass's. The melts were cooled under a load, which was chosen to bring six trial glasses near their measured densities. So fast a quench leaves more disorder than a real glass has, and the composition may really crystallise or unmix. VASP then calculated the cells in r²SCAN+rVV10 at one k-point, without spin. A learned potential proposes how the ions follow a strain or a field, and directions in which it slides are pinned. That can leave one cell's modulus a fifth too high. The moduli are Voigt's averages, an upper bound. Neighbours are counted within 0.4 Å of the sum of their covalent radii but not across four-membered rings, and their means are over the atoms. The mean bond length averages each kind of bond's median. The formation energy is from the elements' crystals and molecules, with no correction. The electrons' responses are plain r²SCAN's. The spectrum is of independent electrons on a finer mesh, with the empty bands raised by HSE06's shift. Tauc's line is fitted where α is 100,000 to 400,000 per cm. The index is at 1550 nm, from that spectrum alone. The index leaves out the defects' absorption, below the Tauc gap or under 0.25 eV in r²SCAN. A nearly gapless cell's index can be a fifth from the others'.", "check_against_measurements": {"summary": "Against measurements on chalcogenide films and glasses, this method's mean error, and its root-mean-square error in a change, were: density 3% low and 4% (32 cases, and 1 with no value); Young's modulus 14% low and 20% (32 cases); index 7% high and 11% (18 cases); dielectric constant κ 4% high and 24% (8 cases, and 2 with no value); Tauc gap 22% low and 29% (27 cases). Over amorphous materials of all sorts, they were 1% high and 2% for 50 bond lengths, and 1% high and 13% for 53 coordination numbers. Between like materials the Tauc gap did no better than predicting no change. There were too few cases to judge dielectric constant κ. No formation energy or thermal conductivity was compared.", "properties": {"density": {"bar": "met", "least_change_taken_as_resolved": "10%"}, "Young's modulus": {"bar": "missed, with an error in a change of 20%, against a bar of 13% and 44% for predicting no change", "least_change_taken_as_resolved": "22%"}, "refractive index": {"bar": "missed, with an error in a change of 11%, against a bar of 3.5% and 22% for predicting no change", "least_change_taken_as_resolved": "13%"}, "mean bond length": {"bar": "missed, with an error in a change of 2.7% among films, against a bar of 2% and 22% for predicting no change", "least_change_taken_as_resolved": "4%"}, "mean coordination number": {"bar": "missed, with an error in a change of 13% (15% among films), against a bar of 10% and 69% for predicting no change", "least_change_taken_as_resolved": "17%"}}, "failed": {"Tauc gap, between like materials": "an error in a change of 29%, against a bar of 9% and 24% for predicting no change"}}, "atoms_in_the_cell": {"As": 4, "Ge": 20, "Se": 62, "Si": 12}, "density_g_per_cm3": 3.995, "youngs_modulus_gpa": 17.886, "mean_coordination": 2.673, "mean_bond_length_angstrom": 2.36, "formation_energy_ev_per_atom": -0.264, "static_dielectric_constant": 8.568, "refractive_index": 2.47, "tauc_gap_ev": 1.354, "bulk_modulus_gpa": 13.96, "shear_modulus_gpa": 6.951, "electronic_dielectric_constant": 6.005, "hse06_gap_between_levels_at_gamma_ev": 1.863, "failures": [], "structure_from_the_learned_potential": {"cubic_cell_side_angstrom": 14.29, "positions_angstrom": {"As": [[13.631, 4.179, 11.354], [11.541, 2.036, 13.774], [12.304, 4.933, 4.322], [7.321, 6.209, 8.304]], "Ge": [[5.862, 1.023, 4.398], [10.195, 0.001, 13.143], [3.784, 8.053, 11.966], [0.964, 10.72, 11.958], [3.095, 6.688, 2.953], [1.808, 5.661, 9.324], [8.744, 1.335, 1.759], [6.467, 3.239, 7.297], [14.204, 3.444, 6.973], [3.782, 12.875, 9.919], [4.278, 4.254, 2.496], [11.258, 12.816, 2.35], [11.879, 5.241, 12.751], [0.254, 5.327, 1.012], [3.477, 13.536, 1.743], [6.84, 0.831, 12.857], [3.038, 11.089, 3.534], [11.98, 12.346, 6.591], [4.087, 13.821, 12.305], [6.857, 8.38, 13.365]], "Se": [[14.278, 12.825, 6.269], [8.207, 4.684, 6.644], [9.231, 7.534, 1.756], [2.055, 4.463, 7.298], [0.258, 12.969, 11.591], [7.32, 2.462, 0.259], [5.616, 13.289, 5.59], [0.6, 8.868, 6.851], [5.612, 4.621, 9.032], [6.006, 12.956, 13.411], [2.908, 4.519, 11.116], [4.982, 1.68, 11.703], [10.109, 3.661, 12.676], [10.936, 2.213, 1.794], [12.344, 4.88, 6.749], [1.009, 3.271, 0.029], [3.852, 10.535, 5.667], [11.214, 8.179, 8.198], [13.94, 10.297, 13.865], [13.726, 1.649, 8.446], [1.59, 9.164, 3.273], [6.529, 5.217, 2.705], [3.186, 7.726, 9.202], [2.355, 13.957, 13.977], [4.806, 1.193, 2.271], [12.312, 7.35, 4.034], [3.62, 6.865, 5.328], [9.069, 13.428, 0.845], [8.907, 5.775, 10.091], [9.16, 9.734, 10.512], [11.407, 10.477, 1.539], [11.654, 11.913, 8.89], [8.271, 10.213, 13.967], [11.287, 7.498, 12.16], [0.162, 2.118, 5.002], [7.379, 1.197, 8.053], [5.059, 8.09, 0.621], [8.221, 1.356, 4.076], [13.777, 5.915, 9.716], [11.641, 10.506, 5.125], [4.352, 4.446, 0.057], [11.188, 0.212, 5.989], [14.258, 9.206, 10.427], [5.989, 12.321, 9.179], [8.668, 0.516, 11.404], [8.788, 7.919, 5.427], [4.687, 11.499, 1.886], [2.202, 11.589, 8.617], [9.917, 4.783, 3.896], [11.102, 12.289, 12.335], [3.543, 0.519, 8.449], [7.599, 6.123, 13.381], [1.793, 13.093, 3.352], [8.53, 10.991, 7.121], [0.936, 5.519, 3.242], [3.285, 10.493, 12.128], [13.087, 13.755, 0.839], [4.845, 2.829, 5.596], [6.023, 8.841, 11.226], [8.214, 10.975, 3.413], [1.25, 6.798, 13.71], [12.219, 5.599, 0.814]], "Si": [[13.413, 0.637, 6.401], [5.585, 14.078, 7.779], [10.197, 10.209, 8.551], [2.427, 8.774, 5.421], [13.158, 12.38, 13.351], [1.223, 4.796, 12.626], [5.938, 5.938, 0.638], [9.274, 9.791, 1.701], [10.083, 7.027, 3.794], [10.139, 7.681, 10.176], [9.368, 10.117, 5.207], [1.585, 9.396, 8.869]]}}, "structure_relaxed_by_dft": {"cubic_cell_side_angstrom": 14.267, "positions_angstrom": {"As": [[13.684, 4.207, 11.455], [11.586, 1.995, 13.733], [12.305, 4.948, 4.292], [7.237, 6.249, 8.325]], "Ge": [[5.885, 1.008, 4.41], [10.187, 14.265, 13.126], [3.722, 8.012, 11.834], [1.004, 10.703, 11.937], [3.094, 6.663, 2.936], [1.876, 5.615, 9.349], [8.743, 1.358, 1.728], [6.401, 3.224, 7.317], [14.241, 3.492, 6.987], [3.723, 12.814, 9.921], [4.148, 4.121, 2.436], [11.196, 12.726, 2.327], [11.874, 5.282, 12.753], [0.186, 5.461, 1.099], [3.484, 13.525, 1.709], [6.854, 0.804, 12.779], [3.085, 11.065, 3.52], [11.957, 12.351, 6.527], [4.068, 13.826, 12.253], [6.793, 8.281, 13.356]], "Se": [[14.264, 12.84, 6.24], [8.097, 4.709, 6.659], [9.087, 7.477, 1.791], [2.18, 4.325, 7.391], [0.266, 12.949, 11.543], [7.307, 2.436, 0.202], [5.672, 13.23, 5.581], [0.625, 8.801, 6.823], [5.564, 4.626, 9.052], [5.978, 12.918, 13.335], [2.983, 4.601, 11.22], [5.015, 1.674, 11.593], [10.18, 3.616, 12.573], [10.921, 2.273, 1.757], [12.518, 5.081, 6.703], [0.943, 3.366, 0.15], [3.857, 10.507, 5.677], [11.184, 8.225, 8.173], [13.973, 10.29, 13.865], [13.652, 1.683, 8.414], [1.68, 9.095, 3.241], [6.403, 5.058, 2.714], [3.257, 7.72, 9.123], [2.345, 13.953, 13.928], [4.826, 1.178, 2.278], [12.221, 7.352, 3.941], [3.695, 6.821, 5.316], [9.024, 13.408, 0.829], [8.862, 5.843, 10.091], [9.15, 9.788, 10.5], [11.334, 10.383, 1.485], [11.629, 11.96, 8.837], [8.143, 10.159, 13.96], [11.289, 7.52, 12.12], [0.166, 2.183, 4.984], [7.315, 1.187, 8.084], [5.008, 7.974, 0.648], [8.231, 1.387, 4.051], [13.8, 5.822, 9.678], [11.625, 10.447, 5.138], [4.326, 4.323, 0.005], [11.18, 0.244, 5.885], [0.023, 9.116, 10.459], [5.93, 12.239, 9.163], [8.692, 0.46, 11.343], [8.719, 7.933, 5.457], [4.729, 11.511, 1.864], [2.166, 11.545, 8.58], [9.9, 4.751, 3.956], [11.127, 12.28, 12.307], [3.484, 0.471, 8.393], [7.554, 6.021, 13.364], [1.807, 13.056, 3.322], [8.52, 11.053, 7.087], [0.879, 5.665, 3.343], [3.333, 10.479, 12.089], [13.058, 13.71, 0.877], [4.8, 2.776, 5.604], [6.015, 8.712, 11.18], [8.183, 10.965, 3.398], [1.356, 6.88, 13.827], [12.139, 5.815, 0.821]], "Si": [[13.393, 0.679, 6.361], [5.546, 14.018, 7.767], [10.169, 10.249, 8.533], [2.478, 8.707, 5.416], [13.171, 12.366, 13.339], [1.284, 4.881, 12.721], [5.891, 5.82, 0.634], [9.195, 9.733, 1.696], [9.975, 6.994, 3.817], [10.116, 7.73, 10.155], [9.341, 10.115, 5.196], [1.593, 9.346, 8.852]]}}, "run_times": ["melt and quench on a learned NEP in LAMMPS, and an anneal on PET-MAD-S 1.6, 6 runs (98 to 102 atoms): 670 to 1,155 s each on 4 vCPUs (AMD EPYC, Intel Xeon).", "r²SCAN+rVV10 relaxation in VASP, 6 runs (98 to 102 atoms): 418 to 1,386 s each on 16 vCPUs (AMD EPYC, Intel Xeon).", "r²SCAN response to a field in VASP, 4 runs (98 to 102 atoms): 977 to 1,937 s each on 16 vCPUs (AMD EPYC, Intel Xeon).", "r²SCAN+rVV10 force constants in VASP, 4 runs (98 to 102 atoms): 409 to 655 s each on 16 vCPUs (AMD EPYC, Intel Xeon).", "r²SCAN+rVV10 elastic constants in VASP, 6 runs (98 to 102 atoms): 661 to 1,001 s each on 16 vCPUs (AMD EPYC, Intel Xeon).", "HSE06 levels in VASP, 4 runs (98 to 102 atoms): 137 to 190 s each on 16 vCPUs (AMD EPYC, Intel Xeon).", "r²SCAN optical spectrum in VASP, 4 runs (98 to 102 atoms): 361 to 513 s each on 16 vCPUs (Intel Xeon)."]}